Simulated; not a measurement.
{"formula": "MnTi5N6", "space_group": "C2/m", "property": "relaxed structure and formation energy", "method": {"name": "r²SCAN", "program": "dft", "known_error": "On magnetic metals in our tests, it missed measured formation enthalpies by 0.08 eV per atom and volumes by 2% on average. Its competing phases and elements may have used any of our builds. Put on one zero, their energies agreed within 0.13 meV per atom in nine of ten, but about one magnetic run in fifty ended in another state."}, "notes": ["A learned potential took the relaxation's first steps, and DFT finished it. No distortion of lower symmetry was looked for, except any that an order of spins or orbitals brings, so the crystal may be unstable against one.", "The hull is built from a list of measured and predicted phases of these elements, in the same method. Most of those were relaxed by a learned potential and then loosely by DFT, which in a few left the potential's cell as it was.", "In our tests the cohesive energies of 22 transition metals missed by 0.4 eV per atom on average, and a compound carries its elements' errors in proportion.", "The states at the Fermi level are averaged over about 0.1 eV.", "A label such as Ti1 counts that element's sites, in the structure's order.", "Our list of phases has no other structure of this formula, so none was compared.", "r²SCAN can give a metal moments that are too large, or that the real one lacks, and can choose the wrong order."], "values": {"formation_energy_eV_per_atom": -1.699, "energy_above_hull_meV_per_atom": 23, "cohesive_energy_eV_per_atom": 6.31, "band_gap_eV": 0.0, "states_at_fermi_level_per_eV_per_atom": 0.39, "unenhanced_sommerfeld_coefficient_mJ_per_K2_per_mol_of_atoms": 0.92, "density_g_per_cm3": 5.47, "volume_Å3_per_atom": 9.58, "magnetic_order": "antiferromagnetic", "kind_of_order_is_decided_in_this_method": true, "net_moment_μB_per_formula_unit": 0.0, "dimensions_of_bonding": 3, "is_polar": false, "nearest_neighbours_Å": {"Ti–N": 2.1, "Mn–N": 2.15}, "neighbours": {"Mn": "6 N (2 at 2.15 and 4 at 2.17 Å) and 12 Ti (4 at 2.98, 6 at 3.00 and 2 at 3.01 Å) [MnN₆ octahedron]", "Ti1": "6 N (2 at 2.10 and 4 at 2.12 Å), 10 Ti (4 at 2.98, 4 at 3.00 and 2 at 3.04 Å) and 2 Mn at 3.00 Å [TiN₆ octahedron]", "Ti2": "6 N (2 at 2.11 and 4 at 2.13 Å), 9 Ti at 2.98 to 3.03 Å and 3 Mn (2 at 3.00 and 1 at 3.01 Å) [TiN₆ octahedron]", "Ti3": "6 N (2 at 2.10, 2 at 2.11 and 2 at 2.12 Å), 10 Ti at 2.92 to 3.05 Å and 2 Mn at 2.98 Å [TiN₆ octahedron]", "N1": "5 Ti (3 at 2.10 and 2 at 2.11 Å) and 1 Mn at 2.15 Å", "N2": "5 Ti (1 at 2.11, 2 at 2.12 and 2 at 2.13 Å) and 1 Mn at 2.17 Å"}, "lowest_mixture_of_other_formulas": [{"formula": "Ti10N11", "space_group": "P-1", "share_of_atoms": 0.583, "formation_energy_eV_per_atom": -1.888, "structure_is_from": "our own calculations"}, {"formula": "TiN", "space_group": "Fm-3m", "share_of_atoms": 0.278, "formation_energy_eV_per_atom": -1.943, "structure_is_from": "the Materials Project"}, {"formula": "Mn3N2", "space_group": "I4/mmm", "share_of_atoms": 0.139, "formation_energy_eV_per_atom": -0.585, "structure_is_from": "the Materials Project"}], "energy_above_that_mixture_meV_per_atom": 23}, "structure": {"cell": {"a": 5.204, "b": 9.005, "c": 5.204, "beta": 109.53}, "sites": [["Mn", "2a", 0, 0, 0], ["Ti", "2d", 0, 0.5, 0.5], ["Ti", "4g", 0, 0.3344, 0], ["Ti", "4h", 0, 0.162, 0.5], ["N", "4i", 0.2547, 0, 0.7485], ["N", "8j", 0.2449, 0.3302, 0.7439]], "relaxed_in": "r²SCAN", "before_relaxation": {"source": "a calculated one from the Alexandria database", "space_group": "C2/m", "cell": {"a": 5.213, "b": 9.014, "c": 5.208, "beta": 109.57}, "sites": [["Mn", "2a", 0, 0, 0], ["Ti", "2d", 0, 0.5, 0.5], ["Ti", "4g", 0, 0.3331, 0], ["Ti", "4h", 0, 0.1624, 0.5], ["N", "4i", 0.2519, 0, 0.7503], ["N", "8j", 0.2486, 0.3327, 0.7472]]}}, "notes_on_the_results": {"notes": ["Through its 6 N, Mn shares edges with 12 Ti, and corners with 6 Ti. Through their 6 N, Ti1 and Ti3 each share edges with 2 Mn and 10 Ti, and corners with 2 Mn and 4 Ti (Ti–N–Ti 177 to 178°). Through its 6 N, Ti2 shares edges with 3 Mn and 9 Ti, and corners with 6 Ti (Ti–N–Ti 177 to 178°).", "The formation energy is relative to antiferromagnetic δ-Mn (lower in r²SCAN than its usual form), ω-Ti (lower in r²SCAN than its usual form) and N₂ molecules."]}, "run_times": {"relaxation_and_ground_state": ["The learned potential PET-OMat, first guess at the structure, which DFT may not use (12 atoms): 9 s on 4 vCPUs (AMD EPYC).", "r²SCAN single point (12 atoms, 100 k-points, spin-polarised): 12 s on 4 vCPUs (AMD EPYC).", "r²SCAN single point, 16 runs (spin-polarised): from 7 s (12 atoms, 288 k-points, light settings) to 2.0 min (48 atoms, 240 k-points) on 16 vCPUs (AMD EPYC), summing to 6.0 min.", "r²SCAN relaxation, 6 runs (spin-polarised): from 13 s (12 atoms, 360 k-points, 6 steps) to 2.5 min (48 atoms, 240 k-points, 4 steps) on 16 vCPUs (AMD EPYC), summing to 6.1 min.", "r²SCAN single point with band energies (48 atoms, 240 k-points, bands at 168 k-points, spin-polarised): 4.0 min on 16 vCPUs (AMD EPYC).", "Together these used 4.3 vCPU-hours."]}}